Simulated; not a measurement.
{"material": "amorphous SiO₂/largely crystalline HfO₂ with an oxide layer of 75% Dy and 25% Rb", "family": "dipole layers between amorphous silica and largely crystalline hafnia", "design": {"dopant": "Rb", "codopant": "Dy", "share": 75}, "added_cations_1e14_per_cm2": {"Dy": 5.44, "Rb": 1.81}, "method": "Learned potentials made this structure. NEP89 quenched the two films, and PET-MAD relaxed them, and then, with every mass set to 25 u, melted the middle of the stack at 5000 K, held it at 3200 K for 4.5 ps, cooled it to 1400 K in 9 ps and then to 100 K, and relaxed it. r²SCAN in our DFT code at 500 eV (PAW, Γ point, dipole correction) then relaxed it for up to 12 steps, towards 0.12 eV/Å. Atoms tagged 0 stayed where the potentials put them, and those tagged 2 moved as one body. The undoped stacks' and crystalline oxides' values were calculated beforehand in our DFT code, with the same PAW files. A threshold shift is the vacuum step of a blank, which is the same stack with a layer of HfO₂, less this stack's. The learned potential is poor for open 4f shells, so it melted Y in place of Dy, and only the DFT relaxation tells the two apart. There Dy is trivalent, with its 4f electrons held in the core, so their levels are left out of the gap.", "check_against_measurements": "This method missed its check: for six elements, differences between mean shifts were 0.32 V off, where 0.25 was allowed and predicting no change gives 0.44. That supports a large change's direction, and not its size. The other quantities are unchecked. Measured with Dy alone, in other stacks: about −0.25 V from a 1 nm cap, of which an unknown share reached the interface (Van Elshocht et al., Journal of Vacuum Science and Technology B 27, 209, 2009). No measured shift was compared for Rb.", "limits": "There is no silicon channel, gate metal or fixed charge, and the layer was put at the interface by hand. The potentials have no explicit long-range electrostatics. PET-MAD's energies favour large dipoles more than r²SCAN's do, so it probably exaggerates differences between layers. The slab's free faces can set its gap. The melt's height is fixed by an assumed volume for each oxide, which the added thickness mostly repeats.", "note": "This is one small glass. Its step scatters from glass to glass by 0.6 to 1.2 V, depending on the layer, so only the mean of many is a prediction. A state's shares are as our DFT code divides it among the atoms, and another division would give other shares.", "caution": "Some of these results are doubtful; see the notes after them.", "zero_of_the_shifts": "The blank only adds HfO₂ to HfO₂, which should shift nothing, yet its vacuum step lies 0.26 ± 0.05 V from that of the stack with no layer, for an unknown cause. So the zero of these shifts is unsure by about that much, and those from the blank were mostly more negative than the measured ones.", "threshold_shift_of_all_cells_V": {"mean": -0.789, "standard_error": 0.092, "cells": 127, "mean_from_the_stack_with_no_layer": -0.521}, "r2SCAN": {"vacuum_step_hafnia_less_silica_eV": -0.466, "slab_gap_eV": 3.809, "highest_filled_state_shares": {"O": 0.93, "Si": 0.06, "Hf": 0.0, "Dy": 0.0, "Rb": 0.01}, "lowest_empty_state_shares": {"O": 0.56, "Si": 0.09, "Hf": 0.1, "Dy": 0.24, "Rb": 0.01}, "threshold_shift_V": -1.356, "largest_force_left_eV_per_angstrom": 0.195, "dopants": {"Dy": {"effective_coordination_number": 5.06, "oxygen_bond_angstrom": 2.216, "share_of_its_oxygens_on_Si": 0.3, "share_of_its_oxygens_on_Hf": 0.7}, "Rb": {"effective_coordination_number": 5.55, "oxygen_bond_angstrom": 2.972, "share_of_its_oxygens_on_Si": 0.75, "share_of_its_oxygens_on_Hf": 0.5}}, "Si_O_Si_bridges": 42, "oxygens_on_one_Si": 12, "O_O_bonds": 0}, "structure_from_the_learned_potentials": {"cell_angstrom": [10.5, 10.5, 29.0], "elements": "O O Si O O O O O O Si Si Si Si O O Si O Si O O O Si Si O O Si O O Si O O O O Si O Si Si O O Si O O O O O O O O Si O O O Si O O O O Si Si Si Si O Si Si O O O O O Si O O Hf O O Hf O Hf Hf O O O Hf Hf O O Hf O Hf O Hf O O O Hf O Hf O O O O O Hf O O O O O O O O O O O O O O O O Hf O O Hf Hf O O O Hf O O Hf Hf O O O Hf O O Hf Hf O Hf Hf Hf Dy O Rb O O O O Dy O Dy Dy O Rb Dy O O Dy O", "tags": "110010010100100011101110111010101001111001101001011001010110000100111010212121212121211122222212111112212222111211112111111211222211222212212122111111111111111111", "positions_angstrom": [[8.355, 6.926, 13.982], [4.326, 8.633, 9.738], [0.344, 5.976, 6.058], [9.718, 9.804, 5.246], [5.465, 1.825, 10.069], [4.152, 6.838, 7.745], [7.251, 0.693, 5.131], [1.976, 2.072, 9.984], [0.529, 8.757, 7.365], [6.568, 0.886, 10.802], [0.458, 9.596, 8.737], [3.5, 6.407, 6.318], [6.941, 6.6, 13.111], [6.832, 5.11, 6.608], [0.654, 3.058, 7.79], [5.507, 4.121, 6.476], [6.972, 10.288, 9.639], [2.992, 8.841, 10.698], [8.053, 5.676, 9.033], [6.113, 8.684, 7.75], [3.808, 3.835, 10.231], [2.65, 3.052, 11.091], [7.623, 5.12, 10.526], [4.323, 5.068, 5.861], [3.298, 2.151, 12.294], [3.039, 0.637, 12.95], [2.25, 5.546, 15.853], [5.189, 3.599, 7.984], [0.667, 2.057, 9.065], [5.562, 2.706, 5.604], [7.362, 6.451, 11.438], [8.28, 10.356, 7.334], [10.047, 2.404, 12.612], [6.818, 10.139, 8.017], [4.544, 0.043, 5.214], [5.199, 3.354, 9.59], [0.347, 1.76, 13.88], [6.072, 0.062, 12.104], [9.6, 9.339, 9.458], [5.759, 1.071, 5.768], [3.595, 9.379, 7.365], [6.235, 8.097, 13.074], [7.786, 1.8, 11.312], [9.48, 6.137, 6.988], [1.687, 4.241, 11.549], [8.721, 3.647, 7.338], [3.735, 7.748, 5.356], [1.717, 9.033, 9.665], [0.486, 8.895, 5.731], [9.877, 2.353, 9.952], [2.751, 7.468, 11.499], [1.92, 6.02, 6.536], [4.563, 8.34, 8.169], [8.76, 4.252, 11.25], [1.916, 9.595, 5.286], [6.309, 4.268, 10.288], [0.292, 7.362, 5.162], [6.946, 9.584, 13.112], [9.138, 2.674, 11.337], [8.717, 0.44, 5.863], [3.476, 9.358, 5.736], [0.119, 4.393, 5.579], [10.071, 3.192, 6.573], [8.577, 6.482, 15.528], [9.642, 1.796, 5.861], [0.574, 0.648, 8.361], [6.926, 10.065, 14.676], [1.434, 0.673, 13.322], [6.186, 5.322, 13.506], [8.234, 5.179, 7.475], [9.04, 7.593, 16.61], [5.866, 0.78, 7.364], [6.548, 5.891, 22.343], [9.765, 0.91, 14.719], [4.799, 7.004, 22.052], [4.63, 4.445, 19.741], [6.546, 4.518, 23.815], [3.029, 1.677, 18.744], [1.3, 3.227, 23.443], [4.448, 0.301, 18.017], [3.05, 4.518, 23.813], [6.43, 8.412, 19.395], [8.299, 8.477, 23.438], [0.914, 4.214, 16.275], [1.301, 9.732, 21.856], [9.385, 0.082, 17.516], [8.4, 4.201, 19.789], [0.989, 5.48, 18.085], [3.048, 5.891, 22.34], [3.048, 9.768, 23.815], [10.049, 0.644, 22.339], [10.049, 4.52, 23.815], [3.049, 2.077, 23.869], [6.549, 7.327, 23.868], [1.298, 9.408, 19.581], [1.3, 4.482, 21.859], [10.087, 6.947, 18.374], [10.204, 3.18, 19.868], [10.051, 5.68, 20.228], [4.622, 5.585, 18.142], [9.901, 8.392, 19.696], [8.297, 4.482, 21.86], [8.299, 3.227, 23.442], [6.53, 5.388, 20.199], [10.049, 2.079, 23.867], [3.048, 7.326, 23.865], [4.799, 1.756, 22.052], [10.049, 7.33, 23.866], [9.663, 2.972, 16.965], [3.152, 8.403, 19.49], [1.16, 8.128, 17.902], [8.297, 9.732, 21.855], [8.228, 1.864, 19.12], [10.241, 0.412, 20.181], [1.583, 2.984, 17.924], [3.071, 0.37, 20.271], [8.298, 7.006, 22.051], [2.997, 5.646, 20.193], [6.839, 10.395, 17.335], [7.984, 3.993, 16.64], [4.707, 2.806, 18.456], [6.936, 3.738, 18.309], [8.265, 0.543, 15.955], [6.548, 0.641, 22.342], [7.128, 2.2, 16.205], [6.26, 0.565, 20.112], [10.048, 9.77, 23.808], [1.3, 8.477, 23.439], [4.798, 9.729, 21.858], [1.3, 1.758, 22.052], [10.283, 1.647, 18.47], [1.338, 4.373, 19.775], [4.8, 4.48, 21.857], [6.55, 2.077, 23.868], [6.549, 9.768, 23.814], [4.799, 8.475, 23.441], [4.765, 7.981, 16.836], [8.298, 1.758, 22.051], [3.048, 0.641, 22.343], [4.774, 9.511, 19.718], [1.298, 7.007, 22.05], [6.371, 1.661, 18.31], [10.048, 5.892, 22.343], [4.8, 3.226, 23.441], [6.389, 6.714, 18.013], [9.609, 5.189, 15.629], [0.452, 8.522, 13.843], [7.171, 5.802, 16.047], [3.17, 10.093, 11.692], [8.572, 5.479, 18.207], [8.438, 9.494, 12.548], [1.383, 6.146, 10.596], [2.938, 3.125, 20.149], [2.952, 6.874, 17.555], [8.659, 8.233, 10.863], [3.871, 0.205, 14.248], [3.659, 4.9, 13.652], [8.251, 9.891, 19.518], [10.261, 7.018, 11.346], [1.469, 0.418, 18.235], [5.024, 9.885, 15.991], [1.071, 2.924, 14.741]]}, "structure_after_r2SCAN": {"cell_angstrom": [10.5, 10.5, 29.0], "elements": "O O Si O O O O O O Si Si Si Si O O Si O Si O O O Si Si O O Si O O Si O O O O Si O Si Si O O Si O O O O O O O O Si O O O Si O O O O Si Si Si Si O Si Si O O O O O Si O O Hf O O Hf O Hf Hf O O O Hf Hf O O Hf O Hf O Hf O O O Hf O Hf O O O O O Hf O O O O O O O O O O O O O O O O Hf O O Hf Hf O O O Hf O O Hf Hf O O O Hf O O Hf Hf O Hf Hf Hf Dy O Rb O O O O Dy O Dy Dy O Rb Dy O O Dy O", "tags": "110010010100100011101110111010101001111001101001011001010110000100111010212121212121211122222212111112212222111211112111111211222211222212212122111111111111111111", "positions_angstrom": [[7.646, 6.881, 13.774], [4.32, 8.698, 9.727], [0.344, 5.976, 6.058], [9.718, 9.804, 5.246], [5.241, 1.832, 9.968], [4.152, 6.838, 7.745], [7.251, 0.693, 5.131], [1.678, 2.179, 10.143], [0.529, 8.757, 7.365], [6.356, 0.946, 10.719], [0.458, 9.596, 8.737], [3.5, 6.407, 6.318], [6.305, 6.684, 12.776], [6.832, 5.11, 6.608], [0.654, 3.058, 7.79], [5.507, 4.121, 6.476], [6.918, 10.347, 9.63], [2.976, 8.902, 10.676], [7.965, 5.7, 8.988], [6.113, 8.684, 7.75], [3.6, 3.838, 10.164], [2.467, 3.178, 11.15], [7.415, 5.177, 10.438], [4.323, 5.068, 5.861], [3.029, 2.224, 12.354], [2.661, 0.687, 12.855], [1.49, 5.501, 15.668], [5.189, 3.599, 7.984], [0.515, 2.072, 9.071], [5.562, 2.706, 5.604], [7.098, 6.558, 11.247], [8.28, 10.356, 7.334], [9.805, 2.455, 12.455], [6.818, 10.139, 8.017], [4.544, 0.043, 5.214], [5.014, 3.379, 9.567], [-0.095, 1.677, 13.745], [5.744, 0.206, 12.005], [9.62, 9.278, 9.494], [5.759, 1.071, 5.768], [3.595, 9.379, 7.365], [5.722, 8.217, 12.77], [7.53, 1.91, 11.238], [9.48, 6.137, 6.988], [1.598, 4.391, 11.69], [8.721, 3.647, 7.338], [3.735, 7.748, 5.356], [1.702, 8.959, 9.626], [0.486, 8.895, 5.731], [9.608, 2.349, 9.794], [2.806, 7.581, 11.549], [1.92, 6.02, 6.536], [4.563, 8.34, 8.169], [8.582, 4.335, 11.156], [1.916, 9.595, 5.286], [6.126, 4.291, 10.262], [0.292, 7.362, 5.162], [6.519, 9.637, 12.971], [8.9, 2.735, 11.189], [8.717, 0.44, 5.863], [3.476, 9.358, 5.736], [0.119, 4.393, 5.579], [10.071, 3.192, 6.573], [7.771, 6.388, 15.296], [9.642, 1.796, 5.861], [0.574, 0.648, 8.361], [6.422, 10.063, 14.54], [1.037, 0.638, 13.173], [5.421, 5.451, 12.992], [8.234, 5.179, 7.475], [8.18, 7.512, 16.387], [5.866, 0.78, 7.364], [5.668, 5.862, 22.081], [9.213, 0.853, 14.463], [3.919, 6.976, 21.79], [3.772, 4.396, 19.478], [5.667, 4.489, 23.553], [2.214, 1.633, 18.466], [0.421, 3.199, 23.181], [3.686, 0.247, 17.762], [2.17, 4.49, 23.552], [5.585, 8.389, 19.132], [7.419, 8.449, 23.177], [0.146, 4.206, 16.044], [0.422, 9.704, 21.594], [8.693, -0.038, 17.208], [7.563, 4.257, 19.57], [0.136, 5.445, 17.849], [2.168, 5.862, 22.078], [2.168, 9.739, 23.553], [9.169, 0.616, 22.077], [9.169, 4.492, 23.554], [2.169, 2.049, 23.607], [5.669, 7.298, 23.606], [0.452, 9.382, 19.323], [0.42, 4.453, 21.597], [9.252, 6.93, 18.118], [9.289, 3.171, 19.537], [9.174, 5.665, 19.97], [3.83, 5.477, 17.849], [9.073, 8.362, 19.442], [7.417, 4.454, 21.598], [7.419, 3.198, 23.18], [5.655, 5.392, 19.927], [9.169, 2.05, 23.605], [2.168, 7.298, 23.603], [3.919, 1.727, 21.79], [9.169, 7.301, 23.605], [8.758, 2.689, 16.541], [2.3, 8.373, 19.253], [0.326, 8.093, 17.625], [7.417, 9.703, 21.593], [7.424, 1.627, 18.78], [9.424, 0.377, 19.912], [0.71, 2.954, 17.699], [2.225, 0.347, 19.999], [7.418, 6.978, 21.789], [2.133, 5.616, 19.872], [6.169, 10.41, 17.096], [7.162, 3.921, 16.435], [3.875, 2.781, 18.187], [6.177, 3.631, 18.138], [7.657, 0.739, 15.749], [5.669, 0.613, 22.08], [6.194, 2.237, 15.924], [5.4, 0.532, 19.876], [9.168, 9.742, 23.546], [0.42, 8.449, 23.177], [3.919, 9.7, 21.596], [0.42, 1.73, 21.79], [9.472, 1.572, 18.212], [0.479, 4.313, 19.518], [3.92, 4.451, 21.595], [5.67, 2.048, 23.606], [5.67, 9.74, 23.552], [3.92, 8.446, 23.179], [3.99, 7.899, 16.674], [7.419, 1.729, 21.789], [2.169, 0.613, 22.081], [3.934, 9.476, 19.476], [0.419, 6.978, 21.788], [5.547, 1.597, 18.064], [9.168, 5.864, 22.081], [3.92, 3.198, 23.179], [5.572, 6.666, 17.776], [8.813, 5.101, 15.429], [-0.121, 8.627, 14.364], [6.343, 5.691, 15.744], [2.965, 10.24, 11.566], [7.725, 5.452, 17.938], [8.045, 9.556, 12.519], [1.282, 6.337, 10.919], [2.08, 3.078, 19.877], [2.152, 6.822, 17.422], [8.615, 8.267, 10.978], [3.409, 0.247, 14.193], [3.641, 4.207, 14.415], [7.404, 9.856, 19.231], [10.195, 7.229, 11.783], [0.674, 0.37, 17.962], [4.468, 9.781, 15.811], [0.581, 2.784, 14.711]]}, "notes_on_the_results": {"known_limit": "Where our DFT code holds a lanthanide's 4f shell in the core, it uses pslibrary's PAW files with an added f projector. That projector was set by agreement with VASP, so a repeat in VASP isn't wholly independent. "}, "run_times": ["melt and quench of 2 cells with the learned potential PET-MAD, 64 runs (162 atoms): 2,013 to 7,165 s each on 4 vCPUs (AMD EPYC, Intel Xeon).", "r²SCAN relaxation in our DFT code, 127 runs (162 atoms): 134 to 1,082 s each on 16 vCPUs (AMD EPYC, Intel Xeon).", "HSE06 single point in our DFT code, 4 runs (162 atoms): 441 to 840 s each on 16 vCPUs (AMD EPYC, Intel Xeon)."]}